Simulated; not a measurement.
{"formula": "Sr6Te5Se", "space_group": "C2/m", "property": "electronic permittivity and Born charges", "method": {"name": "HSE06 perturbation theory, with the ions held, on the structure from r²SCAN+rVV10", "program": "dft", "known_error": "In our tests of HSE06 on 19 crystals without moments, the electronic permittivity was typically 2% from the measured one, and at worst 35% too low."}, "notes": ["The indices and the reflectance, at normal incidence, hold well below the gap and above the vibrations, and the polarisability is by Clausius and Mossotti's relation. A single permittivity is a mean over directions, and the single index and the reflectance follow from the mean electronic permittivity. The principal indices are listed lowest first, and the birefringence is their spread.", "Tensors have x along a and y in the plane of a and b, and a Born tensor is that of the atom at its site's listed position, with a row for each direction of the field. An element's sites are numbered in the structure's order.", "The structure's stability wasn't tested in HSE06.", "The values leave out spin–orbit coupling.", "The remaining notes are on the crystal's structure and ground state.", "The gap in r²SCAN+rVV10 is typically 20 to 30% too narrow, by our tests.", "With spin–orbit coupling a gap in r²SCAN+rVV10 is usually too narrow, so it needn't be nearer the real one than the gap without."], "values": {"electronic_permittivity": 5.24, "refractive_index": 2.29, "principal_refractive_indices": [2.287, 2.288, 2.289], "birefringence": 0.001, "reflectance_below_the_gap": 0.153, "electronic_polarisability_Å3_per_formula_unit": 60.2, "electronic_permittivity_tensor": [[5.23, 0, 0], [0, 5.24, 0], [0, 0, 5.23]], "born_charges_e": [{"site": "Sr1", "mean": 2.36, "tensor": [[2.33, 0, 0.03], [0, 2.39, 0], [0.03, 0, 2.35]]}, {"site": "Sr2", "mean": 2.36, "tensor": [[2.38, 0.03, -0.01], [0.02, 2.35, 0.02], [-0.01, 0.02, 2.37]]}, {"site": "Te1", "mean": -2.33, "tensor": [[-2.34, 0, -0.04], [0, -2.32, 0], [-0.03, 0, -2.34]]}, {"site": "Te2", "mean": -2.34, "tensor": [[-2.33, 0, 0.01], [0, -2.33, 0], [0.01, 0, -2.35]]}, {"site": "Te3", "mean": -2.32, "tensor": [[-2.34, 0, 0], [0, -2.33, 0], [-0.01, 0, -2.3]]}, {"site": "Se", "mean": -2.52, "tensor": [[-2.52, 0, 0], [0, -2.52, 0], [0, 0, -2.54]]}]}, "structure": {"cell": {"a": 8.083, "b": 13.996, "c": 8.078, "beta": 109.49}, "sites": [["Sr", "4i", 0.259, 0, 0.7451], ["Sr", "8j", 0.2429, 0.3385, 0.7443], ["Te", "2a", 0, 0, 0], ["Te", "4g", 0, 0.3309, 0], ["Te", "4h", 0, 0.1664, 0.5], ["Se", "2d", 0, 0.5, 0.5]], "relaxed_in": "r²SCAN+rVV10", "starting_structure": "a calculated one from the Alexandria database"}, "ground_state": {"method": "r²SCAN+rVV10", "program": "dft", "energy_above_hull_meV_per_atom": 11, "magnetic_order": "none"}, "run_times": {"this_property": ["HSE06 single point (12 atoms, 18 k-points): 14 s on 16 vCPUs (AMD EPYC).", "HSE06 DFPT permittivity and Born charges with their ground state (12 atoms, 18 k-points, further k-points of its own for the field's response): 5.5 min on 32 vCPUs (Intel Xeon).", "Together these used 3.0 vCPU-hours."]}}